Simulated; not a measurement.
{"formula": "Li2SrPuBr8", "space_group": "P-1", "property": "relaxed structure and formation energy", "method": {"name": "r²SCAN+U (U = 1 eV on Pu)", "program": "dft", "known_error": "On 18 oxides and halides of Np and Pu in our tests, each left out of the fit of its elements' energies, it missed measured formation enthalpies by 0.04 eV per atom on average, but, partly against estimated enthalpies, it put some halides 0.05 to 0.27 too low."}, "notes": ["A learned potential took the relaxation's first steps, and DFT finished it. No distortion of lower symmetry was looked for, except any that an order of spins or orbitals brings, so the crystal may be unstable against one.", "The values with spin–orbit coupling rest on a further run, with no atom moved and the spins started along c. All the others leave it out.", "The hull is built from a list of measured and predicted phases of these elements, in the same method. Most of those were relaxed by a learned potential and then loosely by DFT, which in a few left the potential's cell as it was.", "The energies of the metals with a U, and of O₂, F₂ and Cl₂, each have a shift that is fitted to measured formation enthalpies.", "The density takes Pu's mass number as 244.", "A label such as Br1 counts that element's sites, in the structure's order.", "Our list of phases has no other structure of this formula, so none was compared.", "The moments on plutonium are the spins alone, without the orbital moment, which opposes the spin and is usually as large or larger. The real moments on plutonium, and their order, may be quite different, or they may vanish.", "Plutonium has no stable isotope, so this crystal is radioactive.", "The formation energy isn't corrected for spin–orbit coupling.", "In our tests on NpO₂ and PuO₂, the gap in r²SCAN+U was 0.9 to 1.4 eV too narrow (against the measured gaps in McCleskey et al., J. Appl. Phys. 113, 013515, 2013).", "r²SCAN+U can choose the wrong magnetic order, or give one to a crystal that really has none."], "caution": "Some of these results are doubtful; see the notes after them.", "structure": {"cell": {"a": 6.856, "b": 7.073, "c": 8.946, "alpha": 71.64, "beta": 88.95, "gamma": 79.06}, "sites": [["Li", "2i", 0.4606, 0.3547, 0.1734], ["Sr", "1a", 0, 0, 0], ["Pu", "1b", 0, 0, 0.5], ["Br", "2i", 0.1044, 0.2536, 0.2069], ["Br", "2i", 0.127, 0.2229, 0.6695], ["Br", "2i", 0.3673, 0.7529, 0.5543], ["Br", "2i", 0.4056, 0.7336, 0.0623]], "relaxed_in": "r²SCAN+U (U = 1 eV on Pu)", "before_relaxation": {"source": "a calculated one from the Alexandria database", "space_group": "P-1", "cell": {"a": 6.985, "b": 7.348, "c": 8.957, "alpha": 71.28, "beta": 89.38, "gamma": 78.74}, "sites": [["Li", "2i", 0.463, 0.3538, 0.1742], ["Sr", "1a", 0, 0, 0], ["Pu", "1b", 0, 0, 0.5], ["Br", "2i", 0.1214, 0.2358, 0.2106], ["Br", "2i", 0.1279, 0.2147, 0.6673], ["Br", "2i", 0.3565, 0.7502, 0.5533], ["Br", "2i", 0.3946, 0.7249, 0.0617]]}}, "values": {"formation_energy_eV_per_atom": -1.816, "energy_above_hull_meV_per_atom": 39, "band_gap_eV": 1.14, "gap_is_direct": false, "least_direct_gap_eV": 1.16, "density_g_per_cm3": 4.05, "volume_Å3_per_atom": 33.65, "magnetic_order": "ferromagnetic", "kind_of_order_is_decided_in_this_method": false, "net_moment_μB_per_formula_unit": 4.0, "band_gap_with_spin_orbit_eV": 1.15, "dimensions_of_bonding": 3, "is_polar": false, "nearest_neighbours_Å": {"Li–Br": 2.49, "Pu–Br": 2.73, "Sr–Br": 3.0}, "neighbours": {"Li": "4 Br at 2.49 to 2.66 Å [LiBr₄ tetrahedron, angles 99 to 127°]", "Sr": "6 Br (2 at 3.00, 2 at 3.08 and 2 at 3.13 Å) [SrBr₆ octahedron, angles 76 to 104°]", "Pu": "6 Br (2 at 2.73, 2 at 2.76 and 2 at 2.84 Å) [PuBr₆ octahedron, angles 86 to 94°]", "Br1": "1 Li at 2.66 Å, 1 Pu at 2.84 Å and 1 Sr at 3.13 Å", "Br2": "1 Pu at 2.76 Å and 1 Sr at 3.08 Å", "Br3": "1 Li at 2.55 Å and 1 Pu at 2.73 Å", "Br4": "2 Li at 2.49 and 2.50 Å (81° apart) and 1 Sr at 3.00 Å"}, "shortest_distances_of_other_pairs_Å": {"Li–Li": 3.24}, "lowest_mixture_of_other_formulas": [{"formula": "Li2PuBr6", "space_group": "C2/m", "share_of_atoms": 0.75, "formation_energy_eV_per_atom": -1.666, "structure_is_by_analogy": true}, {"formula": "SrBr2", "space_group": "Pnma", "share_of_atoms": 0.25, "formation_energy_eV_per_atom": -2.42, "structure_is_from": "the Materials Project"}], "energy_above_that_mixture_meV_per_atom": 39}, "notes_on_the_results": {"notes": ["The lowest orders that were compared lie within 1 meV per magnetic atom of each other, so in this method the crystal would order only below about 10 K, if at all, unless other pairs of spins couple more strongly.", "Through its 4 Br, Li shares an edge with 1 Li, and corners with 3 Sr and 2 Pu. Through its 6 Br, Sr shares edges with 2 Pu, and corners with 6 Li. Through its 6 Br, Pu shares edges with 2 Sr, and corners with 4 Li.", "The formation energy is relative to bcc Li, fcc Sr (ferromagnetic in r²SCAN, unlike the real metal; the moments lower that metal by about 8 meV per Sr atom), Pu's fitted energy and solid Br₂.", "The magnetic order is undecided, since the lowest states are too close to rank with confidence.", "Occupations of the f shells' natural orbitals, out of 1 for each spin, with U = 1 eV on Pu: Pu, majority 0.99 × 4, 0.27, 0.21, 0.08 and minority 0.12, 0.11, 0.08, 0.03 × 3, 0.00. These 5f orbitals are found without spin–orbit coupling, which would mix them, so the real states are combinations of them.", "The electrons with a U may settle in several states, and this is the lowest that a search found in this cell.", "The band gap is indirect, from Γ to the zone-boundary point k = (0, 0, 0.5). Both edges of the gap belong to the majority spin. The least direct gap within one spin lies at the zone-boundary point k = (0, 0, 0.5). Here k is in the reciprocal axes of the conventional cell."]}, "run_times": {"relaxation_and_ground_state": ["The learned potential PET-OMat, first guess at the structure, which DFT may not use (12 atoms): 6 s on 4 vCPUs (AMD EPYC).", "r²SCAN+U single point, 8 runs (12 atoms, spin-polarised): from 37 s (18 k-points, light settings) to 4.7 min (24 k-points) on 4 vCPUs (Intel Xeon), summing to 13 min.", "r²SCAN+U single point, 11 runs (spin-polarised): from 13 s (24 atoms, 12 k-points, light settings) to 1.7 min (24 atoms, 60 k-points) on 16 vCPUs (Intel Xeon), summing to 7.5 min.", "r²SCAN+U search for the lowest filling of the orbitals, 2 runs (12 atoms, 8 k-points, spin-polarised, light settings): 42 s to 1.8 min each on 4 vCPUs (Intel Xeon).", "r²SCAN+U relaxation (12 atoms, 24 k-points, spin-polarised, 8 steps): 2.8 min on 16 vCPUs (Intel Xeon).", "r²SCAN+U single point with band energies, 3 runs (12 atoms, spin-polarised): from 17 s (18 k-points, bands at 16 k-points) to 2.4 min (120 k-points, bands at 105 k-points) on 16 vCPUs (Intel Xeon), summing to 4.1 min.", "r²SCAN+U+SOC single point with band energies (12 atoms, 18 k-points, bands at 16 k-points): 2.3 min on 16 vCPUs (Intel Xeon).", "Together these used 5.5 vCPU-hours."]}}